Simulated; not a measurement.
{"formula": "BaSrMgAsP", "space_group": "Cmc2_1", "property": "band gap under pressure", "method": {"name": "r²SCAN+rVV10, from cells of slightly less and more volume with the shape and atoms relaxed, at 0 K", "program": "dft", "known_error": "In our tests of r²SCAN on nine mostly stiff crystals without moments, the gap's dE/d ln V was on average 1.0 eV from the measured one and its dE/dP 7 meV per GPa, though a soft crystal's error per GPa can be many times that."}, "notes": ["The remaining notes are on the crystal's structure and ground state.", "The gap in r²SCAN+rVV10 is typically 20 to 30% too narrow, by our tests."], "caution": "Some of these results are doubtful; see the notes after them.", "structure": {"cell": {"a": 4.463, "b": 17.176, "c": 7.645}, "sites": [["Ba", "4a", 0, 0.2064, 0], ["Sr", "4a", 0, 0.0351, 0.3307], ["Mg", "4a", 0, 0.4073, 0.1768], ["As", "4a", 0, 0.442, 0.5344], ["P", "4a", 0, 0.1624, 0.5974]], "relaxed_in": "r²SCAN+rVV10", "starting_structure": "a calculated one from the Open Quantum Materials Database"}, "values": {"gap_slope_with_pressure_meV_per_GPa": -22.1, "gap_slope_with_log_volume_eV": 0.95, "least_direct_gap_slope_with_log_volume_eV": 1.54, "hydrostatic_bulk_modulus_GPa": 43.1}, "ground_state": {"method": "r²SCAN+rVV10", "program": "dft", "energy_above_hull_meV_per_atom": 0, "band_gap_eV": 1.25, "magnetic_order": "none"}, "notes_on_the_results": {"notes": ["With 2% less and more volume (steps of 0.02 in ln V), and the shape and atoms relaxed, the pressure changes by +0.90 and −0.83 GPa, which is a bulk modulus of 43.1 GPa. Each 1% of volume changes a by 0.23%, b by 0.28% and c by 0.49%.", "The r²SCAN+rVV10 gap changes by −20 meV when squeezed and by +18 meV when stretched, so dE/d ln V is 0.95 eV and dE/dP is −22.1 meV per GPa.", "The least direct gap changes by −31 meV when squeezed and by +30 meV when stretched, so its dE/d ln V is 1.54 eV and its dE/dP is −35.7 meV per GPa.", "A slope of under 1 eV in the volume is within the method's error, so even its sign is unsure."]}, "run_times": {"this_property": ["r²SCAN+rVV10 relaxation in a fixed cell, 6 runs (10 atoms, 160 k-points): from 17 s (1 step) to 38 s (4 steps) on 16 vCPUs (AMD EPYC), summing to 2.8 min.", "r²SCAN+rVV10 single point with band energies, 3 runs (10 atoms, 45 k-points, bands at 30 k-points): 17 to 20 s each on 4 vCPUs (AMD EPYC), summing to 55 s.", "Together these used 48 vCPU-minutes."]}}